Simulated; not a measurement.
{"formula": "BaSr2CaCl8", "space_group": "Pmmm", "property": "orbital make-up of the electronic states", "method": {"name": "r²SCAN+rVV10, with Löwdin's projections of the states", "program": "our DFT code", "known_error": "In our tests on 61 crystals, our DFT code and VASP agreed within 0.05 eV on a centre and 1 point on a share nine times in ten, but another choice of orbitals often changes a share by 10 to 60% of itself, and typically moves a centre by 0.1 eV, or by 0.3 for an early metal's d and 0.7 for a metal's p."}, "notes": ["Our DFT code projects the states on free atoms' orbitals, made orthogonal by Löwdin's method, and our own script averages over energy, so counts and shares are approximate.", "A shell's centre is the mean energy of the middle 80% of its filled states, over all its element's atoms, and its marks are the means around their 10% and 90% points. Its count includes its share of the bonds, so a formally empty shell has one too.", "Energies are from the valence-band top, and states are counted down to −17 eV. A shell may have gaps between its marks, so its centre is a mean and needn't be a level. Weight in a distant band can pull a mark far out, and the centre too.", "The shares of the highest filled and the lowest empty state are means over any states that are degenerate with them. Those within 0.3 eV can differ, since a flatter band nearby can outweigh that state.", "The rest of the states lies in shells that aren't named, such as most elements' outer s, or in no orbital, as between the atoms. Most metals' empty p shells aren't projected on, so their neighbours' counts and shares take in part of that weight.", "The empty d shells of Ba, Sr and Ca are projected on for the shares, and not for the counts.", "The d shells of Ba, Sr and Ca are wide enough to take in part of the neighbours' states, so their weight in the filled states can be too high.", "These states are calculated without spin–orbit coupling, which would split Ba 5p.", "The remaining notes are on the crystal's structure and ground state.", "The gap of a halide in r²SCAN+rVV10 is typically 25 to 35% too narrow, by our tests."], "values": {"filled_shells": {"Ba 5p": {"electrons_per_atom": 6.0, "centre_eV": -10.35, "lower_mark_eV": -10.8, "upper_mark_eV": -10.0}, "Cl 3p": {"electrons_per_atom": 5.8, "centre_eV": -1.33, "lower_mark_eV": -2.3, "upper_mark_eV": -0.3}}, "shares_within_0.3_eV_of_the_valence_band_top_percent": {"Cl 3p": 97, "Sr 4d": 1, "Ca 3d": 1, "the rest": 1}, "shares_within_0.3_eV_of_the_conduction_band_bottom_percent": {"Ba 5d": 40, "Sr 4d": 19, "Ca 3d": 19, "Cl 3p": 6, "the rest": 17}, "shares_of_the_highest_filled_state_percent": {"Cl 3p": 99}, "shares_of_the_lowest_empty_state_percent": {"Ba 5d": 38, "Ca 3d": 23, "Sr 4d": 15, "Cl 3p": 5, "the rest": 18}}, "structure": {"cell": {"a": 4.969, "b": 6.973, "c": 9.771}, "sites": [["Ba", "1a", 0, 0, 0], ["Sr", "2t", 0.5, 0.5, 0.2593], ["Ca", "1c", 0, 0, 0.5], ["Cl", "2o", 0.5, 0.2627, 0], ["Cl", "2p", 0.5, 0.237, 0.5], ["Cl", "4u", 0, 0.2515, 0.2655]], "relaxed_in": "r²SCAN+rVV10", "starting_structure": "a calculated one from the Alexandria database"}, "ground_state": {"method": "r²SCAN+rVV10", "program": "our DFT code", "energy_above_hull_meV_per_atom": 32, "magnetic_order": "none"}, "notes_on_the_results": {"notes": ["The highest energy at which Ba 5p holds most of the states is −10.16 eV, and the next band begins 7.30 eV above that.", "The remaining notes are on the crystal's structure and ground state.", "The crystal's relaxation began in space group P2/m with 12 atoms in the primitive cell, and ended within 0.03 Å of the higher symmetry of space group Pmmm."]}, "run_times": {"this_property": ["Our DFT code, r²SCAN+rVV10 single point with density of states, 2 runs (12 atoms, 60 k-points, 528-point k-mesh for the density of states): 27 to 39 s each on 16 vCPUs.", "Of these, the runs added for the analysis of the shells (methods run: r²SCAN+rVV10) used 10 vCPU-minutes.", "Of these, the runs added for the analysis of the band edges (methods run: r²SCAN+rVV10) used 7.2 vCPU-minutes.", "A calculation may also rest on runs that weren't added for it."]}}